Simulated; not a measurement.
{"formula": "W3CoB3", "space_group": "Cmcm", "property": "orbital make-up of the electronic states", "method": {"name": "r²SCAN, with Löwdin's projections of the states", "program": "our DFT code", "known_error": "In our tests on 61 crystals, our DFT code and VASP agreed within 0.05 eV on a centre and 1 point on a share nine times in ten, but another choice of orbitals often changes a share by 10 to 60% of itself, and typically moves a centre by 0.1 eV, or by 0.3 for an early metal's d and 0.7 for a metal's p."}, "notes": ["Our DFT code projects the states on free atoms' orbitals, made orthogonal by Löwdin's method, and our own script averages over energy, so counts and shares are approximate.", "A shell's centre is the mean energy of the middle 80% of its filled states, over all its element's atoms, and its marks are the means around their 10% and 90% points. Its count includes its share of the bonds, so a formally empty shell has one too.", "Energies are from the Fermi level, and states are counted down to −12 eV, or −17 for W 5d and B 2p. A shell may have gaps between its marks, so its centre is a mean and needn't be a level. Weight in a distant band can pull a mark far out, and the centre too.", "Densities of states are of both spins, and are converged to about 5%, except beside narrow peaks and in dips. Those at the Fermi level are averaged over about 0.1 eV, so beside a steep edge they take in its tail.", "The rest of the states lies in shells that aren't named, such as most elements' outer s, or in no orbital, as between the atoms. Most metals' empty p shells aren't projected on, so their neighbours' counts and shares take in part of that weight.", "These states are calculated without spin–orbit coupling, which would split W 5d."], "structure": {"cell": {"a": 3.167, "b": 8.412, "c": 10.727}, "sites": [["W", "4c", 0, 0.0013, 0.25], ["W", "8f", 0, 0.2885, 0.1064], ["Co", "4a", 0, 0, 0], ["B", "4c", 0, 0.7083, 0.25], ["B", "8f", 0, 0.4153, 0.6023]], "relaxed_in": "r²SCAN", "starting_structure": "a measured one from the Crystallography Open Database"}, "values": {"filled_shells": {"W 5d": {"electrons_per_atom": 4.9, "centre_eV": -4.06, "lower_mark_eV": -8.1, "upper_mark_eV": -1.0}, "Co 3d": {"electrons_per_atom": 7.9, "centre_eV": -2.42, "lower_mark_eV": -5.2, "upper_mark_eV": -0.6}, "B 2p": {"electrons_per_atom": 2.6, "centre_eV": -5.52, "lower_mark_eV": -9.5, "upper_mark_eV": -2.6}}, "states_at_the_fermi_level_per_eV_per_atom": 0.38, "mean_states_per_eV_per_atom_in_ranges_from_the_fermi_level": {"−1.5 to 0 eV": 0.53, "−0.3 to 0 eV": 0.53, "0 to 0.3 eV": 0.31, "0 to 1.5 eV": 0.4}, "shares_at_the_fermi_level_percent": {"W 5d": 52, "Co 3d": 35, "B 2p": 9, "the rest": 4}, "states_at_the_fermi_level_per_eV_per_atom_of_its_element": {"W 5d": 0.46, "Co 3d": 0.94, "B 2p": 0.083}}, "ground_state": {"method": "r²SCAN", "program": "our DFT code", "energy_above_hull_meV_per_atom": 0, "magnetic_order": "none"}, "notes_on_the_results": {"notes": ["Within 1.5 eV of the Fermi level the density of states, per eV and atom and averaged over about 0.1 eV, is highest (0.83) at −1.35 eV. It stays above half of that from −1.83 to −1.02 eV. Within 1.5 eV of the Fermi level it is lowest (0.29) at +0.40 eV."]}, "run_times": {"this_property": ["Our DFT code, r²SCAN single point with density of states (14 atoms, 576 k-points, 2,904-point k-mesh for the density of states): 36 s on 16 vCPUs (AMD EPYC)."]}}